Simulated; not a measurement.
{"formula": "Yb5Sn3", "space_group": "P6_3/mcm", "property": "relaxed structure and formation energy", "method": {"name": "r²SCAN", "program": "our DFT code", "known_error": "On alloys and other crystals with few anions or none in our tests, it missed measured formation enthalpies by 0.05 eV per atom and volumes by 1.5% on average. Its competing phases and elements may have used any of our builds. Put on one zero, their energies agreed within 0.13 meV per atom in nine of ten, but about one magnetic run in fifty ended in another state."}, "notes": ["A learned potential took the relaxation's first steps, and DFT finished it. No distortion of lower symmetry was looked for, except any that an order of spins or orbitals brings, so the crystal may be unstable against one.", "The values with spin–orbit coupling rest on a further run, with no atom moved and the spins started along c. All the others leave it out. In our tests on six compounds, our DFT code and VASP differed by 0.01 eV per atom on average in the coupling's effect on the formation energy.", "The hull is built from a list of measured and predicted phases of these elements, in the same method. Most of those were relaxed by a learned potential and then loosely by DFT, which in a few left the potential's cell as it was.", "A label such as Yb1 counts that element's sites, in the structure's order.", "The formation energy is relative to fcc Yb and grey Sn.", "r²SCAN binds trivalent Yb too weakly, by about 0.6 eV for each Yb atom beyond its usual error, and divalent YbCl₂ by 0.4, in our tests against measurement. It also puts Yb's filled 4f levels too high, which narrows the gap of a compound of divalent Yb or closes it. r²SCAN puts grey tin, the reference for Sn, about 0.1 eV per atom too far below white tin, the metal (against the real difference in Mehl et al., arXiv:2010.07168). So a metal's formation energy can be about 0.1 eV too high for each Sn atom, as our fit to measured intermetallics also finds, with a wide scatter. That changes its energy above the hull only where elemental Sn is a competing phase."], "caution": "Some of these results are doubtful; see the notes after them.", "structure": {"cell": {"a": 9.1, "c": 6.723}, "sites": [["Yb", "4d", "1/3", "2/3", 0], ["Yb", "6g", 0.2756, 0, 0.25], ["Sn", "6g", 0.6225, 0, 0.25]], "relaxed_in": "r²SCAN", "before_relaxation": {"source": "a calculated one from the Materials Project", "space_group": "P6_3/mcm", "cell": {"a": 9.343, "c": 6.684}, "sites": [["Yb", "4d", "1/3", "2/3", 0], ["Yb", "6g", 0.269, 0, 0.25], ["Sn", "6g", 0.6125, 0, 0.25]]}}, "values": {"formation_energy_eV_per_atom": -0.738, "energy_above_hull_meV_per_atom": 10, "cohesive_energy_eV_per_atom": 3.23, "band_gap_eV": 0.0, "states_at_fermi_level_per_eV_per_atom": null, "unenhanced_sommerfeld_coefficient_mJ_per_K2_per_mol_of_atoms": null, "density_g_per_cm3": 8.41, "volume_Å3_per_atom": 30.13, "magnetic_order": "ferrimagnetic", "kind_of_order_is_decided_in_this_method": false, "net_moment_μB_per_formula_unit": 0.94, "formation_energy_with_spin_orbit_eV_per_atom": -0.761, "band_gap_with_spin_orbit_eV": 0.0, "states_at_fermi_level_with_spin_orbit_per_eV_per_atom": null, "dimensions_of_bonding": 3, "is_polar": false, "nearest_neighbours_Å": {"Yb–Sn": 3.08}, "neighbours": {"Yb1": "6 Sn at 3.31 Å and 8 Yb (2 at 3.36 and 6 at 3.73 Å)", "Yb2": "5 Sn (2 at 3.08, 1 at 3.16 and 2 at 3.49 Å) and 4 Yb at 3.73 Å", "Sn": "9 Yb at 3.08 to 3.49 Å"}, "lowest_mixture_of_other_formulas": [{"formula": "Yb2Sn", "space_group": "P6_3/mmc", "share_of_atoms": 0.625, "formation_energy_eV_per_atom": -0.73, "structure_is_from": "the Materials Project"}, {"formula": "Yb5Sn4", "space_group": "Pnma", "share_of_atoms": 0.375, "formation_energy_eV_per_atom": -0.779, "structure_is_from": "the Materials Project"}], "energy_above_that_mixture_meV_per_atom": 10}, "notes_on_the_results": {"notes": ["Another structure of this formula, one from the Materials Project in space group I4/mcm, lies 2 meV per atom above the crystal, which counts as a tie, and its volume is about 2% smaller.", "The relaxed crystal is itself among the listed phases, one from the Materials Project, and the Materials Project or the COD lists a sample in its space group.", "The magnetic order is undecided, since the lowest states are too close to rank with confidence. DFT often gives a metal weak moments that the real one lacks, so this one's may not be real.", "Spin–orbit coupling takes its largest spin moment from 0.27 to 0.18 μB.", "No value is given for the states at the Fermi level or the Sommerfeld coefficient, since the states vary too steeply with energy there for an average to describe them."]}, "run_times": {"relaxation_and_ground_state": ["Our DFT code, r²SCAN single point, 6 runs (16 atoms): from 24 s (96 k-points, light settings) to 1.7 min (96 k-points, spin-polarised, light settings) on 4 vCPUs (Intel Xeon), summing to 6.3 min.", "Our DFT code, r²SCAN single point, 49 runs (spin-polarised): from 28 s (16 atoms, 96 k-points, light settings) to 11 min (16 atoms, 288 k-points) on 16 vCPUs (Intel Xeon), summing to 98 min.", "Our DFT code, r²SCAN relaxation (16 atoms, 96 k-points, spin-polarised, 7 steps): 91 s on 16 vCPUs (Intel Xeon).", "Our DFT code, r²SCAN single point (16 atoms, 96 k-points, spin-polarised, light settings): 8.7 min on 16 vCPUs (Intel Xeon).", "Our DFT code, r²SCAN single point with band energies, 2 runs (16 atoms, 288 k-points, bands at 162 k-points, spin-polarised): 12 to 19 min each on 16 vCPUs (Intel Xeon).", "Our DFT code, r²SCAN single point with density of states (16 atoms, 80 k-points, 640-point k-mesh for the density of states, spin-polarised): 4.0 min on 16 vCPUs (Intel Xeon).", "Our DFT code, r²SCAN+SOC single point with density of states (16 atoms, 80 k-points, 640-point k-mesh for the density of states): 38 min on 16 vCPUs (Intel Xeon).", "Together these used 49 vCPU-hours."]}}